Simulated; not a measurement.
{"formula": "ErTl", "space_group": "Pm-3m", "property": "relaxed structure and formation energy", "method": {"name": "r²SCAN", "program": "our DFT code", "known_error": "On compounds of trivalent lanthanides with 4f in the core in our tests, it missed measured volumes by 1.5% and five formation enthalpies by 0.1 eV per atom on average. Its competing phases and elements may have used one too. Put on one zero, their energies agreed within 0.13 meV per atom in nine of ten, but about one magnetic run in fifty ended in another state."}, "notes": ["A learned potential took the relaxation's first steps, and DFT finished it. No distortion of lower symmetry was looked for, except any that an order of spins or orbitals brings, so the crystal may be unstable against one.", "The values with spin–orbit coupling rest on a further run, with no atom moved. All the others leave it out. In our tests on six compounds, our DFT code and VASP differed by 0.01 eV per atom on average in the coupling's effect on the formation energy. The coupling's change in the states at the Fermi level is from a coarse mesh of k-points, which in our tests left it up to 0.06 per eV per atom off.", "The hull is built from a list of measured and predicted phases of these elements, in the same method. Most of those were relaxed by a learned potential and then loosely by DFT, which in a few left the potential's cell as it was.", "The states at the Fermi level are averaged over about 0.1 eV.", "A real form can lie above another if it is made at high pressure or temperature. DFT can also misrank two forms, as r²SCAN puts rutile above anatase, and hcp Co above bcc.", "Er is calculated as trivalent, with its 4f electrons held in the core, so their moment and levels are left out. Its PAW file is pslibrary's, regenerated with an added f projector that was set by agreement with VASP.", "Its values with spin–orbit coupling are our DFT code's without it, plus the changes that VASP finds in r²SCAN, since our DFT code can't add it with our PAW files that hold 4f electrons in the core."], "structure": {"cell": {"a": 3.737}, "sites": [["Er", "1a", 0, 0, 0], ["Tl", "1b", 0.5, 0.5, 0.5]], "relaxed_in": "r²SCAN", "before_relaxation": {"source": "a calculated one from the Materials Project", "space_group": "P4/mmm", "cell": {"a": 3.776, "c": 3.661}, "sites": [["Er", "1a", 0, 0, 0], ["Tl", "1d", 0.5, 0.5, 0.5]]}}, "values": {"formation_energy_eV_per_atom": -0.403, "energy_above_hull_meV_per_atom": 20, "band_gap_eV": 0.0, "states_at_fermi_level_per_eV_per_atom": 0.73, "unenhanced_sommerfeld_coefficient_mJ_per_K2_per_mol_of_atoms": 1.71, "density_g_per_cm3": 11.83, "volume_Å3_per_atom": 26.09, "magnetic_order_without_4f_moments": "none", "formation_energy_with_spin_orbit_eV_per_atom": -0.446, "band_gap_with_spin_orbit_eV": 0.0, "states_at_fermi_level_with_spin_orbit_per_eV_per_atom": 0.73, "dimensions_of_bonding": 3, "is_polar": false, "nearest_neighbours_Å": {"Er–Tl": 3.24}, "neighbours": {"Er": "8 Tl at 3.24 Å and 6 Er at 3.74 Å", "Tl": "8 Er at 3.24 Å and 6 Tl at 3.74 Å"}, "lowest_mixture_of_other_formulas": [{"formula": "Er3Tl2", "space_group": "I4/mcm", "share_of_atoms": 0.556, "formation_energy_eV_per_atom": -0.456, "structure_is_by_analogy": true}, {"formula": "Er3Tl5", "space_group": "Pnma", "share_of_atoms": 0.444, "formation_energy_eV_per_atom": -0.356, "structure_is_by_analogy": true}], "energy_above_that_mixture_meV_per_atom": 9}, "measured": ["Measured at an unlisted temperature: a = 3.704 Å (Moriarty et al., Acta Crystallographica 19, 285, 1965; COD 2310307). The relaxed volume is 2.7% larger.", "Measured: volume 25.41 Å³/atom (diffraction).", "Measured: volume 25.64 Å³/atom (diffraction)."], "notes_on_the_results": {"notes": ["The crystal's relaxation began in space group P4/mmm with 2 atoms in the primitive cell, and ended within 0.03 Å of the higher symmetry of space group Pm-3m.", "The formation energy is relative to hcp Er (with weak ferromagnetic 5d moments in r²SCAN; another order or stacking of that metal may lie slightly lower) and hcp Tl.", "The crystal lies 20 meV per atom above another structure of this formula, one built by analogy with a form of ErGa, in space group Cmcm. That structure has a formation energy of −0.423 eV per atom and 27.4 Å³ per atom, and is listed with 4 atoms in its primitive cell. On its own mesh of k-points, that structure's gap is zero in r²SCAN.", "The relaxed crystal is itself among the listed phases, one from the Materials Project, and the Materials Project or the COD lists a sample in its space group.", "Formation energies here have false steps from one lanthanide to the next. The energy above the hull mostly cancels these steps. These calculations overstate the lanthanides' contraction. In our r²SCAN tests against measured cells, insulators' volumes were typically 2% too large with Pr or Nd and 1 to 2% too small with Dy to Tm, against 0.5% too large with Y, La or Lu.", "No lower state came from starting with parallel or opposed spins.", "In r²SCAN the crystal came out without moments, but a metal with much Er can have a lower state with weak 5d moments, as the element has. Its formation energy, and any height above the hull, would then be slightly too high."]}, "run_times": {"relaxation_and_ground_state": ["The learned potential PET-OMat, first guess at the structure, which DFT may not use (2 atoms): 6 s on 4 vCPUs (Intel Xeon).", "Our DFT code, r²SCAN single point, 11 runs: from 8 s (2 atoms, 1,400 k-points, light settings) to 21 s (4 atoms, 1,000 k-points, spin-polarised, light settings) on 4 vCPUs (AMD EPYC), summing to 2.1 min.", "Our DFT code, r²SCAN relaxation, 2 runs (2 atoms): 16 s (1,694 k-points, 6 steps) and 26 s (3,888 k-points, 7 steps) on 4 vCPUs (AMD EPYC).", "Our DFT code, r²SCAN single point with band energies (2 atoms, 864 k-points, bands at 356 k-points): 10 s on 4 vCPUs (AMD EPYC)."]}}